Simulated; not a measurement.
{"formula": "Cu2In2SiS6", "space_group": "Cc", "property": "surface energy and band edges", "of": {"face": "(1 0 0)", "terminations": ["CuS1.5 (out of CuS2), with S at 0.20 Å beneath it as cut", "0.5 S (out of CuS2), with InS at 1.93 Å beneath it as cut"]}, "method": {"name": "r²SCAN on a slab", "program": "dft"}, "notes": ["The cut shares one plane's atoms unevenly between the two sides, and a face that ends in a whole plane can have very different values.", "The slab's two sides differ, so its energy and stress are their means, and any pair of numbers is in the order of the terminations.", "The slab is bare and stoichiometric. A learned potential (PET-OMat) chose its cut.", "The remaining notes are on the crystal's structure and ground state.", "r²SCAN puts Cu's and Ag's filled d levels too high, so such a compound's gap is typically 0.6 to 1.1 eV too narrow, and can close."], "caution": "Some of these results are doubtful; see the notes after them.", "values": {"mean_surface_energy_J_per_m2": null, "ionisation_energy_eV": null, "electron_affinity_eV": null}, "structure": {"cell": {"a": 11.919, "b": 6.812, "c": 12.011, "beta": 110.34}, "sites": [["Cu", "4a", 0, 0.1156, 0], ["Cu", "4a", 0.2008, 0.2714, 0.6548], ["In", "4a", 0.0167, 0.3814, 0.3053], ["In", "4a", 0.3416, 0.0711, 0.9984], ["Si", "4a", 0.267, 0.2407, 0.2401], ["S", "4a", 0.0196, 0.2276, 0.4967], ["S", "4a", 0.1906, 0.2607, 0.0536], ["S", "4a", 0.1947, 0.0119, 0.7912], ["S", "4a", 0.2143, 0.5, 0.3048], ["S", "4a", 0.3824, 0.2496, 0.6087], ["S", "4a", 0.4546, 0.242, 0.3069]], "relaxed_in": "r²SCAN", "starting_structure": "a calculated one from the Materials Project", "slab": {"atoms": 66, "thickness_A": 16.8, "surface_cell": {"a": 6.81, "b": 12.01, "gamma": 90.0}}}, "ground_state": {"method": "r²SCAN", "program": "dft", "energy_above_hull_meV_per_atom": 47, "magnetic_order": "none"}, "notes_on_the_results": {"notes": ["As cut, the slab has an electric field inside, from a polar cut or from charge that passes between its sides, and it wasn't relaxed. Another termination of this face needn't have one. Such a field tilts a slab's levels, and makes its energy depend on its thickness. So its figures are unreliable, and none is given as a value.", "The cut breaks 3.7 Cu–S (2.35 Å), 3.7 In–S (2.48 to 2.49 Å) and 1.2 Si–S (2.11 Å) bonds per nm², for the two new faces together."], "on_the_method": {"known_error": "None applies, since it gives no value."}}, "run_times": {"this_property": ["The learned potential PET-OMat, first guess at the structure, which DFT may not use (22 atoms): 9 s on 4 vCPUs (AMD EPYC).", "The learned potential PET-OMat, screening and relaxations of candidate slabs, 5 runs (at most 128 atoms): from 64 s (1 face) to 7.8 min (14 faces) on 16 vCPUs, summing to 17 min.", "r²SCAN single point, 37 runs: from 17 s (44 atoms, 6 k-points, cell with vacuum) to 7.4 min (132 atoms, 20 k-points, cell with vacuum) on 16 vCPUs, summing to 77 min.", "r²SCAN relaxation in a fixed cell, 8 runs (cell with vacuum): from 48 s (44 atoms, 8 k-points, 6 steps) to 8.6 min (88 atoms, 24 k-points, 10 steps) on 16 vCPUs (AMD EPYC), summing to 25 min.", "r²SCAN single point with band energies, 2 runs (bands at 17 k-points, cell with vacuum): 2.4 min (66 atoms, 15 k-points) and 6.8 min (88 atoms, 40 k-points) on 16 vCPUs (AMD EPYC).", "r²SCAN single point with band energies, 2 runs (22 atoms, bands at 1 k-point): 25 s (32 k-points) and 36 s (50 k-points) on 4 vCPUs (AMD EPYC).", "HSE06 single point (22 atoms, 32 k-points): 23 s on 32 vCPUs (AMD EPYC).", "HSE06 single point (44 atoms, 6 k-points, cell with vacuum): 2.6 min on 16 vCPUs (AMD EPYC).", "Together these used 35 vCPU-hours.", "These runs were for 9 cuts of its faces together."]}}